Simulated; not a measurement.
{"formula": "TaPd6Cu", "space_group": "P4/mmm", "property": "electric field gradients and quadrupole couplings", "method": {"name": "r²SCAN", "program": "our DFT code", "known_error": "In our tests on 74 crystals, 83 quadrupole couplings of various elements lay typically 10% from the measured ones, and within 25% four times in five, though small ones can be far off."}, "notes": ["The gradients are for atoms at rest. Vzz is the tensor's principal value of largest size. A coupling is the size of eQVzz/h, for the isotope's tabulated quadrupole moment Q (Stone, IAEA, INDC(NDS)-0833, 2021). A site's number counts its element's sites in the structure's order.", "Spin–orbit coupling is left out, which can move the gradients at and beside Ta. In our tests it moved some heavy elements' by next to nothing, and Bi's in Bi₂Se₃ by over half."], "caution": "Some of these results are doubtful; see the notes after them.", "values": {"sites": {"Ta": {"Vzz_1e21_V_per_m2": -7.88, "asymmetry": 0.0, "isotope": "181Ta", "quadrupole_coupling_size_MHz": 604, "highest_NQR_line_MHz": 129}, "Pd1": {"Vzz_1e21_V_per_m2": 8.83, "asymmetry": 0.22, "isotope": "105Pd", "quadrupole_coupling_size_MHz": 141, "highest_NQR_line_MHz": 41.9}, "Pd2": {"Vzz_1e21_V_per_m2": -6.17, "asymmetry": 0.16, "isotope": "105Pd", "quadrupole_coupling_size_MHz": 98.5, "highest_NQR_line_MHz": 29.4}, "Cu": {"Vzz_1e21_V_per_m2": 0.7, "asymmetry": 0.0, "Vzz_axis": "along c", "isotope": "63Cu", "quadrupole_coupling_size_MHz": 3.71, "highest_NQR_line_MHz": 1.85}}}, "structure": {"cell": {"a": 5.54, "c": 3.837}, "sites": [["Ta", "1a", 0, 0, 0], ["Pd", "2f", 0, 0.5, 0], ["Pd", "4k", 0.2483, 0.2483, 0.5], ["Cu", "1c", 0.5, 0.5, 0]], "relaxed_in": "r²SCAN", "starting_structure": "a guess, made by putting other elements into another crystal's structure, and relaxing or resizing it with learned potentials"}, "ground_state": {"method": "r²SCAN", "program": "our DFT code", "energy_above_hull_meV_per_atom": 0, "magnetic_order": "none"}, "notes_on_the_results": {"notes": ["At Cu, a coarser mesh of k-points changes the gradient by 7%.", "By Löwdin's projections, Cu's d orbitals hold 9.78 electrons, and dxy + dx²−y² − (dxz + dyz)/2 − dz² is −0.01, with z along the axis of Vzz. These counts move charge from anions to cations, so they compare only between sites with like neighbours, and to about 0.03 electron. A positive imbalance makes Vzz more positive, but uneven p orbitals, which aren't counted, often outweigh it.", "The gradient at Pd1 and Pd2 is what is left of large parts that cancel. In our repeats of gradients over 0.3 × 10²¹ V/m² that passed our other checks, our DFT code's and VASP's sizes differed by over a quarter at 3 of 36 sites of Pd and 12 of 55 of Pt.", "At Ta, Pd1 and Pd2, a coarser mesh of k-points may change the gradient by up to a quarter, or by 0.04 × 10²¹ V/m² where it is small."]}, "run_times": {"this_property": ["Our DFT code, r²SCAN single point with electric field gradients (8 atoms, 3,328 k-points): 19 s on 16 vCPUs (AMD EPYC).", "Our DFT code, r²SCAN single point with electric field gradients (8 atoms, 1,536 k-points): 39 s on 4 vCPUs (AMD EPYC).", "Our DFT code, r²SCAN single point (8 atoms, 784 k-points): 31 s on 4 vCPUs (AMD EPYC).", "Together these used 9.7 vCPU-minutes."]}}